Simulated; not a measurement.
{"formula": "Ca2Cu3Si2", "space_group": "C2/m", "property": "Bader charges", "method": {"name": "r²SCAN, with Bader's analysis of the density", "program": "our DFT code", "known_error": "In our tests on over 100 crystals, our DFT code's and VASP's mean charges of an element differed by 0.01 e in the median, and by about 0.3 e at most, in perchlorates, where our DFT code's match a calculation with all the electrons."}, "notes": ["Sites are numbered by element in the order of the structure's list, and are given only where an element's atoms differ by 0.05 e or more.", "A Bader charge is not an oxidation state: in a salt it's usually smaller, and in an alloy it also counts how the atoms share the space.", "Our own script averages the atoms' charges, and gives any maximum of the density on a bond between two like atoms of a non-metal or metalloid to those atoms.", "Electrons between the atoms, as in an electride, count as an atom's unless the density has a maximum there."], "values": {"mean_charges_e": {"Ca": 1.33, "Cu": -0.47, "Si": -0.61}, "charges_of_unlike_sites_e": {"Cu1": -0.39, "Cu2": -0.52}, "mean_basin_volumes_Å3": {"Ca": 14.3, "Cu": 17.8, "Si": 20.9}}, "structure": {"cell": {"a": 10.691, "b": 3.917, "c": 6.842, "beta": 120.34}, "sites": [["Ca", "4i", 0.3645, 0, 0.2433], ["Cu", "2a", 0, 0, 0], ["Cu", "4i", 0.1515, 0, 0.4219], ["Si", "4i", 0.3632, 0, 0.7966]], "relaxed_in": "r²SCAN", "starting_structure": "a calculated one from the Alexandria database"}, "ground_state": {"method": "r²SCAN", "program": "our DFT code", "energy_above_hull_meV_per_atom": 68, "magnetic_order": "none"}, "run_times": {"this_property": ["Our DFT code, r²SCAN single point with Bader charges (7 atoms, 800 k-points): 14 s on 16 vCPUs (AMD EPYC)."]}}